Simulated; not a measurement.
{"formula": "Na3LiTeO5", "space_group": "P-1", "property": "band gap", "method": {"name": "HSE06, without phonons or spin–orbit coupling, but for the values that name the coupling", "program": "dft", "known_error": "In our tests on crystals other than halides to which it gave 4 to 6 eV, HSE06 missed 14 measured band gaps by 0.4 eV on average, nearly always too narrow, and 28 edges of absorption by as much, either way."}, "notes": ["The change that spin–orbit coupling makes to the gap is from HSE06 made self-consistent with it.", "Coordinates of k are in the reciprocal axes of the conventional cell."], "values": {"band_gap_eV": 4.3, "gap_type": "indirect", "valence_top_at": "zone-boundary point k = (0.5, 0, 0)", "conduction_bottom_at": "Γ", "least_direct_gap_eV": 4.4, "least_direct_gap_at": "Γ", "band_gap_with_spin_orbit_eV": 4.31, "least_direct_gap_with_spin_orbit_eV": 4.4}, "structure": {"cell": {"a": 5.651, "b": 6.022, "c": 7.687, "alpha": 76.41, "beta": 70.7, "gamma": 73.53}, "sites": [["Na", "2i", 0.0215, 0.2417, 0.4888], ["Na", "2i", 0.1878, 0.0529, 0.1101], ["Na", "2i", 0.2023, 0.5605, 0.0821], ["Li", "2i", 0.3741, 0.8696, 0.6565], ["Te", "2i", 0.3964, 0.3427, 0.6979], ["O", "2i", 0.1424, 0.1616, 0.7713], ["O", "2i", 0.1479, 0.6218, 0.7696], ["O", "2i", 0.3477, 0.4451, 0.4326], ["O", "2i", 0.348, 0.9213, 0.3951], ["O", "2i", 0.4843, 0.276, 0.922]], "relaxed_in": "r²SCAN", "starting_structure": "a calculated one from the Open Quantum Materials Database"}, "ground_state": {"method": "r²SCAN", "program": "dft", "energy_above_hull_meV_per_atom": 0, "band_gap_eV": 3.17, "band_gap_with_spin_orbit_eV": 3.18, "magnetic_order": "none"}, "run_times": {"this_property": ["HSE06 single point with band energies, 2 runs (20 atoms): 8 s (18 k-points, bands at 2 k-points) and 22 s (24 k-points, bands at 6 k-points) on 16 vCPUs.", "HSE06+SOC single point with band energies (20 atoms, 18 k-points, bands at 2 k-points): 62 s on 16 vCPUs (AMD EPYC).", "Together these used 25 vCPU-minutes."]}}